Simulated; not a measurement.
{"formula": "Cu2HgSiS4", "space_group": "Pmn2_1", "property": "surface energy and band edges", "of": {"face": "(1 1 0)", "termination": "HgS, with CuS at 0.38 Å beneath it as cut"}, "method": {"name": "r²SCAN on a slab, with HSE06 for the band edges that are marked so", "program": "dft", "known_error": "In our tests on ten faces, ionisation energies were on average 0.4 eV off in HSE06 and 0.8 in r²SCAN, and up to 1.1 and 1.7 too low (MgO), and seven faces' affinities 0.3 and 0.4 eV off on average, and up to 0.9 and 1.2; the surface energy is untested."}, "notes": ["The cut breaks 6.4 Cu–S (2.30 to 2.32 Å) and 3.2 Hg–S (2.59 Å) bonds per nm², for the two new faces together.", "The slab is bare and stoichiometric. A learned potential (PET-OMat) chose its cut and starting positions, from which r²SCAN relaxed it, with its middle held. A reconstruction may have been missed.", "The values leave out spin–orbit coupling.", "The remaining notes are on the crystal's structure and ground state.", "r²SCAN puts Cu's and Ag's filled d levels too high, so such a compound's gap is typically 0.6 to 1.1 eV too narrow, and can close."], "values": {"surface_energy_J_per_m2": 0.26, "ionisation_energy_eV": 4.99, "electron_affinity_eV": 4.25, "ionisation_energy_hse06_eV": 5.63, "electron_affinity_hse06_eV": 3.99, "gap_at_face_eV": 0.74, "tensile_surface_stress_averaged_over_directions_N_per_m": -0.4, "outer_atoms_move_out_from_slab_middle_A": {"S": 0.06, "Hg": -0.48}}, "structure": {"cell": {"a": 7.611, "b": 6.447, "c": 6.267}, "sites": [["Cu", "4b", 0.2489, 0.1734, 0], ["Hg", "2a", 0, 0.3479, 0.4949], ["Si", "2a", 0, 0.6812, 0.0056], ["S", "2a", 0, 0.3575, 0.0894], ["S", "2a", 0, 0.7117, 0.6648], ["S", "4b", 0.2228, 0.8407, 0.1362]], "relaxed_in": "r²SCAN", "starting_structure": "a calculated one from the Materials Project", "slab": {"atoms": 80, "thickness_A": 24.6, "surface_cell": {"a": 6.27, "b": 9.97, "gamma": 90.0}}}, "ground_state": {"method": "r²SCAN", "program": "dft", "energy_above_hull_meV_per_atom": 0, "magnetic_order": "none"}, "run_times": {"this_property": ["The learned potential PET-OMat, first guess at the structure, which DFT may not use (16 atoms): 11 s on 4 vCPUs (Intel Xeon).", "The learned potential PET-OMat, screening and relaxations of candidate slabs, 3 runs (at most 128 atoms): from 58 s (1 face) to 11 min (14 faces) on 16 vCPUs, summing to 14 min.", "r²SCAN relaxation in a fixed cell, 6 runs (cell with vacuum): from 70 s (48 atoms, 12 k-points, 3 steps) to 13 min (64 atoms, 8 k-points, 6 steps) on 16 vCPUs, summing to 48 min.", "r²SCAN single point, 8 runs (cell with vacuum): from 34 s (64 atoms, 3 k-points) to 8.0 min (96 atoms, 10 k-points) on 16 vCPUs, summing to 17 min.", "r²SCAN single point, 4 runs: from 25 s (16 atoms, 105 k-points) to 50 s (16 atoms, 120 k-points) on 4 vCPUs, summing to 2.6 min.", "r²SCAN single point with band energies, 3 runs (cell with vacuum): from 5.0 min (48 atoms, 20 k-points, bands at 16 k-points) to 23 min (96 atoms, 10 k-points, bands at 14 k-points) on 16 vCPUs (AMD EPYC), summing to 40 min.", "r²SCAN single point with band energies, 2 runs (16 atoms, bands at 1 k-point): 16 s (54 k-points) and 19 s (64 k-points) on 4 vCPUs (AMD EPYC).", "HSE06 single point with band energies (16 atoms, 54 k-points, bands at 2 k-points): 1.7 min on 16 vCPUs (AMD EPYC).", "HSE06 single point, 2 runs (cell with vacuum): 6.1 min (32 atoms, 9 k-points) and 69 min (48 atoms, 6 k-points) on 16 vCPUs (AMD EPYC).", "HSE06 single point (64 atoms, 3 k-points, cell with vacuum): 11 min on 32 vCPUs (AMD EPYC).", "Together these used 58 vCPU-hours.", "These runs were for 3 cuts of its faces together."]}}